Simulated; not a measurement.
{"material": "amorphous Al₇₈Zr₂₂ oxide", "family": "amorphous high-κ oxides", "design": {"base": "Al", "second": "Zr", "second_percent": 22, "third": null, "third_percent": 0, "fourth": null, "fourth_percent": 0, "nitrogen": 0}, "nominal_atomic_percent": {"Al": 29.89, "O": 61.69, "Zr": 8.43}, "method": "One cell of this glass, which learned potentials quenched from the melt and DFT then relaxed. One cell's values scatter about the glass's. Springs kept the hot anions from pairing. So fast a quench leaves more disorder than a real glass has, and the composition may really crystallise or unmix. VASP then calculated the cells in r²SCAN+rVV10 at one k-point, without spin. A cell counts as relaxed if no force is over 0.15 eV/Å. A learned potential proposes how the ions follow a strain or a field, and directions in which it slides are pinned. That can leave one cell's modulus a fifth too high. The moduli are Voigt's averages, an upper bound. Neighbours are counted within 1.32 times the cation's usual distance to its three nearest anions, and their means are over the cations. The mean bond length averages each kind of bond's median. The formation energy is from the elements' crystals and molecules, whose runs had their own cutoff and k-meshes, with no correction. The electrons' responses are plain r²SCAN's. The spectrum is of independent electrons on a finer mesh, with the empty bands raised by HSE06's shift. Tauc's line is fitted where α is 30,000 to 200,000 per cm, and no gap is given where it ends well below the cells' lowest transitions. The index is at 633 nm, from ε∞ in a finite field, with that spectrum's dispersion.", "check_against_measurements": {"summary": "Against measurements on dense films and bulk glasses of oxides and oxynitrides, this method's mean error, and its root-mean-square error in a change, were: density 1% low and 5% (45 cases); Young's modulus 18% low and 21% (29 cases); index 1% high and 3% (34 cases); dielectric constant κ 3% low and 37% (76 cases); Tauc gap 13% low and 23% (31 cases, and 1 with no value). Over amorphous materials of all sorts, they were 1% high and 2% for 50 bond lengths, and 1% high and 13% for 53 coordination numbers. No formation energy or thermal conductivity was compared.", "properties": {"density": {"bar": "met", "least_change_taken_as_resolved": "12%"}, "Young's modulus": {"bar": "missed, with an error in a change of 21% (23% among films), against a bar of 11% and 64% for predicting no change", "least_change_taken_as_resolved": "26%"}, "refractive index": {"bar": "missed, with an error in a change of 4.1% among films, against a bar of 3.5% and 19% for predicting no change", "least_change_taken_as_resolved": "7%"}, "dielectric constant κ": {"bar": "missed, with an error in a change of 37% (45% among films), against a bar of 15% and 90% for predicting no change", "least_change_taken_as_resolved": "57%"}, "Tauc gap": {"bar": "missed, with an error in a change of 23%, against a bar of 9% and 39% for predicting no change", "least_change_taken_as_resolved": "26%"}, "mean bond length": {"bar": "missed, with an error in a change of 2.7% among films, against a bar of 2% and 22% for predicting no change", "least_change_taken_as_resolved": "4%"}, "mean coordination number": {"bar": "missed, with an error in a change of 13% (15% among films), against a bar of 10% and 69% for predicting no change", "least_change_taken_as_resolved": "17%"}}}, "atoms_in_the_cell": {"Al": 30, "O": 61, "Zr": 8}, "density_g_per_cm3": 3.713, "youngs_modulus_gpa": 120.939, "mean_coordination": 4.816, "mean_bond_length_angstrom": 1.878, "formation_energy_ev_per_atom": -3.305, "bulk_modulus_gpa": 72.886, "shear_modulus_gpa": 49.425, "failures": [], "structure_from_the_learned_potential": {"cubic_cell_side_angstrom": 10.441, "positions_angstrom": {"Al": [[9.603, 2.9, 3.872], [7.515, 7.034, 8.807], [1.852, 0.429, 1.075], [0.254, 10.42, 7.795], [9.616, 1.852, 10.106], [6.646, 4.323, 9.21], [6.95, 2.609, 1.23], [9.882, 5.257, 2.396], [3.979, 6.083, 10.331], [5.446, 5.885, 6.435], [3.068, 4.483, 5.56], [6.439, 8.994, 4.283], [2.598, 8.763, 9.243], [5.062, 8.603, 1.991], [9.733, 4.715, 8.791], [0.423, 5.862, 5.117], [0.985, 8.174, 2.668], [4.697, 0.342, 5.276], [8.231, 8.15, 1.561], [5.253, 2.742, 7.048], [5.16, 8.435, 7.324], [0.469, 2.88, 6.258], [2.468, 2.419, 8.047], [7.017, 5.8, 1.008], [9.173, 0.314, 1.779], [8.17, 9.862, 9.34], [7.996, 3.588, 6.593], [7.295, 1.313, 4.306], [10.195, 7.804, 7.691], [0.986, 6.768, 10.341]], "O": [[0.014, 4.174, 5.083], [8.661, 8.33, 8.511], [4.653, 8.398, 3.726], [6.342, 2.494, 2.881], [6.761, 3.143, 7.916], [2.52, 7.145, 3.086], [3.111, 9.861, 5.724], [8.474, 6.379, 1.901], [7.077, 4.978, 5.974], [5.969, 5.447, 2.344], [5.286, 5.335, 9.469], [7.553, 7.512, 4.641], [8.767, 1.407, 3.102], [6.324, 7.113, 7.551], [1.798, 9.963, 2.569], [3.497, 1.306, 4.201], [3.255, 4.891, 1.034], [5.094, 5.963, 4.658], [5.413, 2.061, 0.467], [2.715, 1.909, 1.598], [9.933, 6.921, 6.19], [0.413, 1.737, 4.837], [4.088, 7.19, 6.651], [9.952, 9.482, 6.556], [8.18, 1.569, 0.602], [8.575, 9.544, 0.561], [0.082, 6.329, 8.834], [1.139, 1.403, 7.417], [10.434, 6.575, 3.541], [9.613, 3.607, 7.392], [7.254, 4.139, 0.416], [7.158, 7.277, 0.057], [8.535, 4.372, 3.361], [0.215, 3.548, 2.483], [2.129, 3.438, 6.624], [4.526, 4.329, 6.652], [6.508, 10.267, 9.065], [10.062, 3.509, 10.013], [5.639, 9.388, 5.962], [4.504, 7.224, 1.114], [7.901, 10.032, 4.76], [0.861, 8.168, 0.878], [9.562, 9.041, 2.739], [1.093, 8.726, 4.544], [3.252, 4.159, 3.838], [8.054, 5.345, 8.724], [9.411, 0.615, 8.833], [0.581, 5.482, 0.981], [4.141, 1.805, 8.094], [4.213, 9.107, 8.62], [2.14, 3.15, 9.54], [0.202, 1.005, 0.864], [6.768, 8.592, 2.438], [1.064, 8.894, 8.366], [8.279, 2.494, 5.276], [2.62, 10.356, 10.038], [2.628, 6.997, 9.617], [5.716, 1.716, 5.76], [2.124, 6.008, 5.538], [5.765, 0.245, 3.753], [4.658, 10.173, 1.287]], "Zr": [[1.598, 3.61, 0.929], [7.14, 5.652, 4.019], [3.941, 5.715, 2.834], [9.325, 8.616, 4.845], [1.755, 0.325, 4.442], [4.603, 1.482, 2.453], [3.097, 7.867, 5.005], [4.792, 0.481, 9.714]]}}, "structure_relaxed_by_dft": {"cubic_cell_side_angstrom": 10.4, "positions_angstrom": {"Al": [[9.513, 2.935, 3.842], [7.485, 7.019, 8.765], [1.814, 0.391, 1.087], [0.253, 10.397, 7.765], [9.569, 1.906, 10.087], [6.552, 4.332, 9.152], [6.865, 2.664, 1.267], [9.901, 5.276, 2.361], [3.983, 6.033, 10.137], [5.284, 5.786, 6.696], [3.128, 4.409, 5.401], [6.426, 8.9, 4.203], [2.598, 8.745, 9.185], [5.133, 8.519, 1.875], [9.689, 4.713, 8.784], [0.439, 5.845, 5.096], [1.035, 8.155, 2.694], [4.667, 0.279, 5.247], [8.355, 8.183, 1.577], [5.257, 2.628, 7.041], [5.137, 8.401, 7.311], [0.45, 2.873, 6.194], [2.454, 2.439, 7.956], [7.102, 5.863, 1.095], [9.101, 0.387, 1.786], [8.14, 9.86, 9.285], [7.959, 3.528, 6.677], [7.227, 1.289, 4.355], [10.162, 7.776, 7.686], [0.996, 6.782, 10.331]], "O": [[10.341, 4.182, 5.06], [8.646, 8.311, 8.509], [4.713, 8.226, 3.6], [6.239, 2.555, 2.921], [6.735, 3.033, 7.97], [2.533, 7.101, 3.048], [3.118, 9.75, 5.715], [8.692, 6.427, 1.609], [6.963, 4.908, 6.159], [6.042, 5.623, 2.457], [5.115, 5.297, 8.98], [7.537, 7.405, 4.587], [8.647, 1.445, 3.111], [6.339, 7.139, 7.483], [1.828, 9.933, 2.613], [3.465, 1.302, 4.258], [3.393, 4.814, 0.925], [4.912, 5.91, 4.804], [5.357, 2.066, 0.5], [2.697, 1.873, 1.58], [9.911, 6.88, 6.194], [0.356, 1.734, 4.784], [3.986, 7.13, 6.803], [9.9, 9.459, 6.529], [8.123, 1.66, 0.624], [8.553, 9.57, 0.55], [0.069, 6.32, 8.848], [1.164, 1.377, 7.306], [10.39, 6.589, 3.54], [9.598, 3.564, 7.408], [7.0, 4.223, 0.443], [6.998, 7.228, 0.008], [8.459, 4.465, 3.278], [0.205, 3.555, 2.476], [2.114, 3.423, 6.5], [4.488, 4.147, 6.578], [6.489, 10.267, 8.991], [9.972, 3.578, 10.069], [5.559, 9.219, 5.849], [4.513, 7.146, 1.002], [7.854, 9.954, 4.754], [0.863, 8.196, 0.899], [9.56, 9.07, 2.754], [1.119, 8.647, 4.564], [3.294, 4.09, 3.661], [8.0, 5.31, 8.694], [9.386, 0.668, 8.804], [0.776, 5.494, 1.053], [4.093, 1.755, 8.057], [4.219, 9.094, 8.607], [2.047, 3.125, 9.461], [0.184, 1.036, 0.89], [6.832, 8.564, 2.374], [1.061, 8.874, 8.326], [8.195, 2.551, 5.262], [2.591, 10.324, 9.996], [2.602, 6.989, 9.557], [5.765, 1.586, 5.774], [2.153, 5.928, 5.444], [5.72, 0.209, 3.716], [4.649, 10.106, 1.274]], "Zr": [[1.645, 3.595, 0.939], [7.028, 5.525, 4.231], [3.974, 5.731, 2.73], [9.305, 8.553, 4.834], [1.723, 0.298, 4.499], [4.544, 1.484, 2.478], [3.206, 7.749, 5.001], [4.767, 0.488, 9.699]]}}, "run_times": ["melt and quench on the learned potential PET-MAD-S 1.6, 3 runs (99 atoms): 5,628 to 5,799 s each on 4 vCPUs (Intel Xeon).", "r²SCAN+rVV10 relaxation in VASP, 6 runs (99 to 102 atoms): 320 to 523 s each on 16 vCPUs (AMD EPYC).", "r²SCAN response to a field in VASP, 4 runs (99 to 102 atoms): 550 to 1,236 s each on 16 vCPUs (AMD EPYC, Intel Xeon).", "r²SCAN+rVV10 force constants in VASP, 4 runs (99 to 102 atoms): 390 to 1,020 s each on 16 vCPUs (AMD EPYC, Intel Xeon).", "r²SCAN+rVV10 elastic constants in VASP, 6 runs (99 to 102 atoms): 519 to 881 s each on 16 vCPUs (AMD EPYC, Intel Xeon).", "HSE06 levels in VASP, 4 runs (99 to 102 atoms): 122 to 187 s each on 16 vCPUs (AMD EPYC).", "r²SCAN optical spectrum in VASP, 4 runs (99 to 102 atoms): 349 to 625 s each on 16 vCPUs (AMD EPYC).", "melt and quench on the learned potential PET-MAD-S 1.6 (with VASP's single points, to correct its pressure), 3 runs (102 atoms): 7,954 to 7,985 s each on 4 vCPUs (AMD EPYC)."]}